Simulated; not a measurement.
{"formula": "CaSiO3", "space_group": "C2/c", "property": "quasiparticle band gap", "method": {"name": "G₀W₀ from r²SCAN, without phonons or spin–orbit coupling", "program": "dft", "known_error": "In our tests on 11 crystals to which it gave over 7 eV, G₀W₀ from r²SCAN missed the measured band gap by 0.45 eV on average and by up to 0.9, and was too wide in all five oxides and too narrow in three of four fluorides."}, "notes": ["Excitons absorb light below this gap: by some tens of meV in a covalent semiconductor, by up to several tenths of an eV in an oxide, and by 1 to 4 eV where molecular ions or separate groups, such as NO₂⁻ or VO₄³⁻, hold them.", "The DFT code gives the quasiparticle levels, and our own scripts extrapolate them in plane waves and k-points and interpolate them onto a denser mesh of k-points.", "Coordinates of k are in the reciprocal axes of the conventional cell.", "The remaining notes are on the crystal's structure and ground state.", "A real form can lie above another if it is made at high pressure or temperature. DFT can also misrank two forms, as r²SCAN puts rutile above anatase, and hcp Co above bcc."], "caution": "Some of these results are doubtful; see the notes after them.", "structure": {"cell": {"a": 11.806, "b": 6.846, "c": 10.513, "beta": 111.26}, "sites": [["Ca", "4c", 0.25, 0.25, 0], ["Ca", "8f", 0.0869, 0.2407, 0.499], ["Si", "4e", 0, 0.8407, 0.25], ["Si", "8f", 0.1281, 0.4528, 0.2447], ["O", "4e", 0, 0.3581, 0.25], ["O", "8f", 0.0499, 0.0558, 0.8948], ["O", "8f", 0.1116, 0.3061, 0.7477], ["O", "8f", 0.1277, 0.4043, 0.096], ["O", "8f", 0.2293, 0.3989, 0.3876]], "relaxed_in": "r²SCAN", "starting_structure": "a measured one from the Crystallography Open Database"}, "values": {"band_gap_eV": 7.94, "gap_type": "indirect, but nearly direct", "valence_top_at": "near k = (0.12, 0, 0.27)", "conduction_bottom_at": "Γ", "least_direct_gap_eV": 7.99, "least_direct_gap_at": "Γ", "numerical_error_eV": 0.1, "quasiparticle_weight_at_valence_top": 0.8, "quasiparticle_weight_at_conduction_bottom": 0.87, "gap_between_the_same_states_in_r²SCAN_eV": 5.45, "gap_between_the_same_states_with_bare_exchange_eV": 14.8}, "ground_state": {"method": "r²SCAN", "program": "dft", "energy_above_hull_meV_per_atom": 17, "band_gap_eV": 5.45, "magnetic_order": "none"}, "notes_on_the_results": {"notes": ["Those differ slightly, which adds to the error of any difference between the runs, and can by itself fail a check.", "At their nearest, the two edges' k-points lie 0.21 Å⁻¹ apart.", "Other k-points, in another valley or along a flat band, lie so near an edge in energy that whether the gap is direct is too close to tell. Taken at face value, the valence band is 0.05 eV lower at a point near k = (0.5, 0.17, 0.13) than at a point near k = (0.12, 0, 0.27).", "On 15 k-points, with the screening and the empty bands cut off at 100 eV, G₀W₀'s gap is an unconverged 7.31 eV. Extrapolating the mesh, from 8 and 15 points, changes that by −0.02 eV. Extrapolating the basis, by runs with harder PAW files and cutoffs of up to 260 eV on a coarser mesh, and by a remainder that is fitted to higher cutoffs in small cells, changes it by +0.64 eV. An edge lies between the mesh's points, where the correction is interpolated. The numerical error is about ±0.10 eV, mostly from the basis.", "Leaving out phonons usually makes so wide a gap wider than the real one, but G₀W₀ itself can fall short here, and the two errors then partly cancel: against measured gaps with the phonons' narrowing removed, G₀W₀ from r²SCAN was 0.3 eV too narrow in MgO and 0.9 in LiF.", "The remaining notes are on the crystal's structure and ground state.", "The crystal lies 17 meV per atom above another structure of this formula, a measured one (COD 9005777) in space group P-1."]}, "run_times": {"this_property": ["G₀W₀@r²SCAN quasiparticle energies with their ground state, 2 runs (30 atoms, 995 bands, 100 eV screening cutoff): 27 s (2×2×2 k-mesh) and 47 s (15 k-points) on 16 vCPUs.", "G₀W₀@r²SCAN quasiparticle energies with their ground state (30 atoms, 3 k-points, 995 bands, 100 eV screening cutoff): 22 s on 4 vCPUs (AMD EPYC).", "G₀W₀@r²SCAN quasiparticle energies with their ground state, 2 runs (30 atoms, 3 k-points): 2.1 min (1,063 bands, 105 eV screening cutoff) and 6.2 min (2,002 bands, 165 eV screening cutoff) on 16 vCPUs (AMD EPYC).", "G₀W₀@r²SCAN quasiparticle energies with their ground state (30 atoms, 3 k-points, 3,865 bands, 260 eV screening cutoff): 11 min on 60 vCPUs (Intel Xeon).", "r²SCAN single point with band energies (30 atoms, 24 k-points, bands at 6 k-points): 16 s on 4 vCPUs (AMD EPYC).", "Together these used 13 vCPU-hours."]}}